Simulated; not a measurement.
{"formula": "NbOBr3", "space_group": "P-42_1m", "property": "Pockels effect", "method": {"name": "r²SCAN perturbation theory for χ⁽²⁾, the Raman tensors and the Born charges, and r²SCAN+rVV10 finite displacements for the vibrations at Γ, in a clamped cell at 0 K and at low optical frequency", "program": "The DFT code, with our own scripts for combining those by Veithen, Gonze and Ghosez's formula", "known_error": "In our tests on ten bulk crystals with gaps over 1.5 eV in r²SCAN, a main entry was typically 16% from the measured one and 0.6 to 1.3 times it, but three or four times off against films of AlN and GaN, and other entries were rougher."}, "notes": ["r is in Voigt's notation, with x, y and z along a, b and c. Symmetry gives the entries that aren't listed, and all change sign in the inverted crystal.", "Each largest value is over all polarisations of the light and directions of the field. The field's sense, which isn't given, is the one that makes r positive, and its parts' signs follow that.", "A field E changes the refractive index n by −n³rE/2.", "A direction in square brackets is a lattice vector's.", "The remaining notes are on the crystal's structure and ground state.", "The gap of a halide in r²SCAN+rVV10 is typically 25 to 35% too narrow, by our tests."], "structure": {"cell": {"a": 11.576, "c": 3.884}, "sites": [["Nb", "4e", 0.1255, 0.6255, 0.204], ["O", "4e", 0.1153, 0.6153, 0.7458], ["Br", "4e", 0.3933, 0.8933, 0.7381], ["Br", "8f", 0.1058, 0.8346, 0.2532]], "relaxed_in": "r²SCAN+rVV10", "starting_structure": "a calculated one from the Materials Project"}, "values": {"largest_r_pm_per_V": 0.72, "largest_n3r_pm_per_V": 7.21, "largest_n3r_over_the_permittivity_along_the_field_pm_per_V": 0.84, "of_the_largest_r": {"light_polarised": "along [110]", "field": "along c", "electrons_part_pm_per_V": 0.04, "ions_part_pm_per_V": 0.68, "clamped_permittivity_along_the_field": 10.0, "vibrations_that_give_most": [{"frequency_cm-1": 87, "part_pm_per_V": 0.64, "kinetic_energy": "87% on Br and 11% on Nb"}, {"frequency_cm-1": 619, "part_pm_per_V": 0.53, "kinetic_energy": "90% on O"}, {"frequency_cm-1": 122, "part_pm_per_V": -0.52, "kinetic_energy": "59% on Nb and 36% on Br"}]}, "of_the_largest_n3r_over_the_permittivity": {"light_polarised": "at θ = 56° from z and φ = 45° from x", "field": "at θ = 63° from z and φ = 45° from x", "refractive_index": 2.152, "r_pm_per_V": 0.62, "electrons_part_pm_per_V": 0.04, "ions_part_pm_per_V": 0.58, "clamped_permittivity_along_the_field": 7.34, "vibrations_that_give_most": [{"frequency_cm-1": 276, "part_pm_per_V": 0.42, "kinetic_energy": "52% on O, 34% on Nb and 14% on Br"}, {"frequency_cm-1": 87, "part_pm_per_V": 0.2, "kinetic_energy": "87% on Br and 11% on Nb"}]}, "r_pm_per_V": {"r63": -0.72, "r41": -0.48}, "electrons_parts_pm_per_V": {"r63": -0.04, "r41": -0.04}, "ions_parts_pm_per_V": {"r63": -0.68, "r41": -0.44}, "refractive_indices_for_light_polarised": {"across c": 2.158, "along c": 2.139}}, "ground_state": {"method": "r²SCAN+rVV10", "program": "dft", "energy_above_hull_meV_per_atom": 0, "magnetic_order": "none"}, "notes_on_the_results": {"notes": ["The electrons' response keeps r²SCAN's own gap, which is about 2.2 eV on its k-mesh, though a mesh can miss the band edges. The cell is clamped, as above its acoustic resonances, so the part that a piezoelectric strain adds is left out.", "The product n³r is largest for about the same light and field as r."]}, "run_times": {"this_property": ["r²SCAN DFPT Raman tensors and χ⁽²⁾ with their ground state (20 atoms, 24 k-points, 81-point k-mesh for the density and further k-points of its own for the field's response): 2.6 min on 16 vCPUs (AMD EPYC).", "r²SCAN+rVV10 finite-difference Γ-point phonons with their ground state (20 atoms, 32 k-points): 1.7 min on 16 vCPUs (AMD EPYC).", "r²SCAN DFPT permittivity and Born charges with their ground state (20 atoms, 32 k-points, further k-points of its own for the field's response): 31 s on 16 vCPUs (AMD EPYC).", "Together these used 77 vCPU-minutes."]}}